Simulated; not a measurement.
{"formula": "Mg3Ag2Zn", "space_group": "Cmmm", "property": "orbital make-up of the electronic states", "method": {"name": "r²SCAN, with Löwdin's projections of the states", "program": "our DFT code", "known_error": "In our tests on 61 crystals, our DFT code and VASP agreed within 0.05 eV on a centre and 1 point on a share nine times in ten, but another choice of orbitals often changes a share by 10 to 60% of itself, and typically moves a centre by 0.1 eV, or by 0.3 for an early metal's d and 0.7 for a metal's p."}, "notes": ["Our DFT code projects the states on free atoms' orbitals, made orthogonal by Löwdin's method, and our own script averages over energy, so counts and shares are approximate.", "A shell's centre is the mean energy of the middle 80% of its filled states, over all its element's atoms, and its marks are the means around their 10% and 90% points. Its count includes its share of the bonds, so a formally empty shell has one too.", "In our tests against measurement (in arXiv:1505.05245 and arXiv:2007.11150), r²SCAN put the d states of Zn and Cd 1.6 to 3.2 eV too high.", "Energies are from the Fermi level, and states are counted down to −12 eV, or −17 for Zn 3d. A shell may have gaps between its marks, so its centre is a mean and needn't be a level. Weight in a distant band can pull a mark far out, and the centre too.", "Densities of states are of both spins, and are converged to about 5%, except beside narrow peaks and in dips. Those at the Fermi level are averaged over about 0.1 eV, so beside a steep edge they take in its tail."], "caution": "Some of these results are doubtful; see the notes after them.", "structure": {"cell": {"a": 4.639, "b": 13.941, "c": 3.3}, "sites": [["Mg", "2a", 0, 0, 0], ["Mg", "4i", 0, 0.3341, 0], ["Ag", "4j", 0, 0.1664, 0.5], ["Zn", "2c", 0.5, 0, 0.5]], "relaxed_in": "r²SCAN", "starting_structure": "a calculated one from the Alexandria database"}, "values": {"filled_shells": {"Ag 4d": {"electrons_per_atom": 9.9, "centre_eV": -5.48, "lower_mark_eV": -6.1, "upper_mark_eV": -4.8}, "Zn 3d": {"electrons_per_atom": 10.0, "centre_eV": -7.68, "lower_mark_eV": -7.8, "upper_mark_eV": -7.6}}, "states_at_the_fermi_level_per_eV_per_atom": 0.26, "mean_states_per_eV_per_atom_in_ranges_from_the_fermi_level": {"−1.5 to 0 eV": 0.29, "−0.3 to 0 eV": 0.27, "0 to 0.3 eV": 0.25, "0 to 1.5 eV": 0.26}, "shares_at_the_fermi_level_percent": {"Ag 4d": 3, "the rest": 97}, "states_at_the_fermi_level_per_eV_per_atom_of_its_element": {"Ag 4d": 0.024, "Zn 3d": 0.003}}, "ground_state": {"method": "r²SCAN", "program": "our DFT code", "energy_above_hull_meV_per_atom": 19, "magnetic_order": "none"}, "notes_on_the_results": {"notes": ["Within 1.5 eV of the Fermi level the density of states, per eV and atom and averaged over about 0.1 eV, is highest (0.34) at −1.20 eV. Within 1.5 eV of the Fermi level it is lowest (0.25) at +0.90 eV.", "The rest of the states lies in shells that aren't named, such as most elements' outer s, or in no orbital, as between the atoms. At the Fermi level it is so large that the named shells are a poor description. Most metals' empty p shells aren't projected on, so their neighbours' counts and shares take in part of that weight."]}, "run_times": {"this_property": ["Our DFT code, r²SCAN single point with density of states (6 atoms, 704 k-points, 4,500-point k-mesh for the density of states): 20 s on 16 vCPUs (AMD EPYC)."]}}